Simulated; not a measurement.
{"material": "ZrO2 with Ga on 3.12% of the cation sites and F on 1.56% of the anion sites, stress-free", "series": ["Fluorite oxides with 1 Ga on cation sites and 1 F on anion sites, in a cell of 32 formula units, stress-free: the host changes", "ZrO2 with 1 X on cation sites and 1 F on anion sites, in a cell of 32 formula units, stress-free: the element X changes", "ZrO2 with n Ga on cation sites and n F on anion sites, in a cell of 32 formula units, stress-free: the number n changes"], "method": "Plane-wave PAW DFT in our DFT code, with static nuclei, in a neutral periodic cell of 32 formula units, Zr31GaO63F. Structures were searched with the learned potential PET-MAD, which also proposed the steps, and relaxed on r²SCAN+rVV10's forces at the k-point (¼, ¼, ¼). Values in r²SCAN, PBEsol and LDA are each relaxed again in that functional, on its own lattice, and HSE06's are single points on the r²SCAN+rVV10 structures. Energies, gaps and charges are taken on four k-points that include Γ, after a search for lower electronic states, which also tries spin in the main method, and in the others if the gap is narrow. A gap is between the last filled and the first empty level there, a defect's included. The smooth cutoff is centred at 570 eV, or 510 eV in HSE06. The cell's edges are free and its angles held, but for the monoclinic phase's own. The polar phase's long axis is a, its polar and spacer layers alternate along b, and its polar axis is c. Space groups are those of the pure oxides. Each phase was tested for a plateau by relaxing its atoms further, towards 0.001 eV/Å, and then its cell if they moved, and any fall of over 0.5 meV per formula unit was kept. The cations are in one fixed quasi-random arrangement. Coordinations are Hoppe's effective ones, with their weighted bond lengths. PET-MAD tried each compensating vacancy or guest anion on each site in turn, separately in each stress-free phase. The search for the tetragonal phase leans against forms in which Hf and Zr lose their eighth bond, and of two searches for a sevenfold phase, one that keeps it whole is preferred to one that half collapses. Two cells' levels are lined up by the mean electrostatic potential at their O atoms. There is no vibrational, surface or interface energy.", "known_errors": ["The checks against measurements give mean differences, for r²SCAN+rVV10 unless another method is named. Our marks were set beforehand. A value's is in brackets, and changes between compositions or stresses have to be within 50% of their size, with 80% going the right way.", "The polar phase's lattice constants, against measured ones of HfO2 with Ce, Y or Zr and of ZrO2: 0.6% off on 16 values (mark 1%). This met our marks.", "The HSE06 gap, against a film of Hf0.5Zr0.5O2: 6% too high on 1 value (mark 10%). This met our marks.", "The tetragonal phase's energy over the monoclinic's at 0 K, against the heats of that change in hot HfO2 and ZrO2: 28% too high on 2 values (mark 30%); the change is 98% off. This missed our marks.", "Whether the dopants with which one lab found a high remanent polarisation (Y, La, Sr, Ba, Nd, Sm and Er) favour polar over monoclinic HfO2, at 6.25%, more than those with a low one (Al, Ga, In, Mg, Co and Ni): 42 of 42 pairs go the right way. This met our marks. The order within either group wasn't tested.", "Which way HfO2's phases move with more Y, Sr, Ba, Mg or Ce, against experiment: 5 of 6 go the right way. This met our marks. The wrong one is Mg's.", "Other dopants weren't checked, nor the effects of vacancies or strain.", "VASP's r²SCAN+rVV10 differs by 6% on 23 energies (of 36 meV per formula unit on average).", "In undoped crystals, on 33 energies (of 47 meV per formula unit on average), the differences from the RPA are 6% for r²SCAN+rVV10, 33% for r²SCAN, 13% for PBEsol, 35% for LDA and 50% for HSE06.", "A doped cell's stress-free phases are searched twice, the second time harder. So a lower form may remain.", "Another quasi-random arrangement of the dopants changed 84 energies between phases by 24% on average, and 28 meV per formula unit at most."], "energy_over_the_polar_phase_meV_per_formula_unit": {"monoclinic (P2₁/c)": {"r²SCAN+rVV10": -32.4, "r²SCAN": -48.8, "PBEsol": -50.4, "LDA": -36.6, "HSE06": -61.3, "methods_agree_on_the_sign": "yes"}, "antipolar orthorhombic (Pbca)": {"r²SCAN+rVV10": -8.1, "r²SCAN": -3.4, "PBEsol": -6.0, "LDA": -8.4, "HSE06": -0.2, "methods_agree_on_the_sign": "too close to tell"}, "tetragonal (P4₂/nmc)": {"r²SCAN+rVV10": 15.5, "r²SCAN": 18.7, "PBEsol": 16.6, "LDA": 1.2, "HSE06": 21.5, "methods_agree_on_the_sign": "too close to tell"}}, "lowest_of_these": {"r²SCAN+rVV10": "monoclinic", "r²SCAN": "monoclinic", "PBEsol": "monoclinic", "LDA": "monoclinic", "HSE06": "monoclinic"}, "changes": {"from": "ZrO2, stress-free", "the monoclinic (P2₁/c) phase's energy over the polar phase's, in meV per formula unit": {"r²SCAN+rVV10": 1.8, "r²SCAN": 1.6, "PBEsol": 2.3, "LDA": 2.9, "HSE06": 1.4, "methods_agree_on_the_sign": "too close to tell"}, "the antipolar orthorhombic (Pbca) phase's energy over the polar phase's, in meV per formula unit": {"r²SCAN+rVV10": 5.7, "r²SCAN": 6.6, "PBEsol": 5.2, "LDA": 4.8, "HSE06": 7.2, "methods_agree_on_the_sign": "yes"}, "the tetragonal (P4₂/nmc) phase's energy over the polar phase's, in meV per formula unit": {"r²SCAN+rVV10": -11.3, "r²SCAN": -11.7, "PBEsol": -9.4, "LDA": -8.9, "HSE06": -10.2, "methods_agree_on_the_sign": "yes"}, "the polar phase's gap, in eV": {"r²SCAN+rVV10": 0.04, "r²SCAN": 0.04, "PBEsol": 0.03, "LDA": 0.02, "HSE06": 0.04, "methods_agree_on_the_sign": "too close to tell"}, "the polar phase's last filled and first empty levels, in eV": {"HSE06": [0.0, 0.04]}}, "phases": {"polar orthorhombic (Pca2₁)": {"search": "PET-MAD relaxed 91 starts, of which 91 kept this phase, and r²SCAN+rVV10 refined 13.", "r²SCAN+rVV10": {"a_b_c_A": [5.274, 5.056, 5.079], "volume_per_cation_site_A3": 33.86, "by_element": {"Ga": {"coordination": 4.7, "bond_A": 1.978, "bader_charge_e": 2.01}, "Zr": {"coordination": 6.7, "bond_A": 2.144, "bader_charge_e": 2.69}, "O": {"coordination": 3.4, "bond_A": 2.138, "bader_charge_e": -1.34}, "F": {"coordination": 2.7, "bond_A": 2.181, "bader_charge_e": -0.8}}, "mean_anion_shifts_from_fluorite_A": {"tetragonal_along_a": 0.364, "polar_along_c": 0.272, "antipolar_along_c": 0.269}, "rms_shift_from_the_pure_phase_A": 0.07}, "r²SCAN": {"a_b_c_A": [5.292, 5.067, 5.094]}, "PBEsol": {"a_b_c_A": [5.26, 5.047, 5.068]}, "LDA": {"a_b_c_A": [5.214, 5.012, 5.028]}, "gap_eV": {"r²SCAN+rVV10": 4.44, "r²SCAN": 4.44, "PBEsol": 3.9, "LDA": 3.92, "HSE06": 5.56}, "lowest_sites_found": [{"what": "F", "bonded_sites": ["Ga", "Zr", "Zr"], "nearest_dopant_A": 2.1}]}, "monoclinic (P2₁/c)": {"search": "PET-MAD relaxed 91 starts, of which 91 kept this phase, and r²SCAN+rVV10 refined 13.", "r²SCAN+rVV10": {"a_b_c_A": [5.308, 5.13, 5.213], "angles_deg": [90.0, 90.0, 99.1], "volume_per_cation_site_A3": 35.04, "by_element": {"Ga": {"coordination": 5.4, "bond_A": 1.999, "bader_charge_e": 2.03}, "Zr": {"coordination": 6.7, "bond_A": 2.14, "bader_charge_e": 2.68}, "O": {"coordination": 3.4, "bond_A": 2.135, "bader_charge_e": -1.34}, "F": {"coordination": 3.0, "bond_A": 2.24, "bader_charge_e": -0.8}}}, "r²SCAN": {"a_b_c_A": [5.344, 5.153, 5.207], "angles_deg": [90.0, 90.0, 99.3]}, "PBEsol": {"a_b_c_A": [5.307, 5.128, 5.196], "angles_deg": [90.0, 90.0, 99.5]}, "LDA": {"a_b_c_A": [5.251, 5.085, 5.167], "angles_deg": [90.0, 90.0, 99.4]}, "gap_eV": {"r²SCAN+rVV10": 4.12, "r²SCAN": 4.16, "PBEsol": 3.57, "LDA": 3.57, "HSE06": 5.19}, "last_filled_and_first_empty_levels'_shifts_from_the_polar_phase_eV": {"HSE06": [0.03, -0.34]}, "lowest_sites_found": [{"what": "F", "bonded_sites": ["Ga", "Zr", "Zr"], "nearest_dopant_A": 2.0}]}, "antipolar orthorhombic (Pbca)": {"search": "PET-MAD relaxed 91 starts, of which 91 kept this phase, and r²SCAN+rVV10 refined 18.", "r²SCAN+rVV10": {"a_b_c_A": [5.255, 5.027, 5.081], "volume_per_cation_site_A3": 33.55, "by_element": {"Ga": {"coordination": 5.2, "bond_A": 2.014, "bader_charge_e": 2.02}, "Zr": {"coordination": 6.8, "bond_A": 2.148, "bader_charge_e": 2.69}, "O": {"coordination": 3.4, "bond_A": 2.142, "bader_charge_e": -1.34}, "F": {"coordination": 2.7, "bond_A": 2.227, "bader_charge_e": -0.81}}}, "r²SCAN": {"a_b_c_A": [5.264, 5.041, 5.096]}, "PBEsol": {"a_b_c_A": [5.244, 5.017, 5.067]}, "LDA": {"a_b_c_A": [5.206, 4.981, 5.026]}, "gap_eV": {"r²SCAN+rVV10": 4.3, "r²SCAN": 4.28, "PBEsol": 3.74, "LDA": 3.78, "HSE06": 5.41}, "last_filled_and_first_empty_levels'_shifts_from_the_polar_phase_eV": {"HSE06": [-0.11, -0.26]}, "lowest_sites_found": [{"what": "F", "bonded_sites": ["Ga", "Zr", "Zr"], "nearest_dopant_A": 2.1}]}, "tetragonal (P4₂/nmc)": {"search": "PET-MAD relaxed 91 starts, of which 91 kept this phase, and r²SCAN+rVV10 refined 11.", "r²SCAN+rVV10": {"a_b_c_A": [5.208, 5.079, 5.078], "volume_per_cation_site_A3": 33.58, "by_element": {"Ga": {"coordination": 4.0, "bond_A": 1.889, "bader_charge_e": 2.0}, "Zr": {"coordination": 6.5, "bond_A": 2.149, "bader_charge_e": 2.7}, "O": {"coordination": 3.2, "bond_A": 2.138, "bader_charge_e": -1.35}, "F": {"coordination": 3.2, "bond_A": 2.273, "bader_charge_e": -0.82}}, "rms_shift_from_the_pure_phase_A": 0.09, "share_of_Hf_and_Zr_with_eight_bonds_of_those_that_vacancies_allow": 1}, "r²SCAN": {"a_b_c_A": [5.236, 5.09, 5.09]}, "PBEsol": {"a_b_c_A": [5.186, 5.067, 5.067]}, "LDA": {"a_b_c_A": [5.112, 5.03, 5.03]}, "gap_eV": {"r²SCAN+rVV10": 4.63, "r²SCAN": 4.64, "PBEsol": 4.05, "LDA": 4.02, "HSE06": 5.76}, "last_filled_and_first_empty_levels'_shifts_from_the_polar_phase_eV": {"HSE06": [-0.17, 0.03]}, "lowest_sites_found": [{"what": "F", "bonded_sites": ["Zr", "Zr", "Zr", "Zr"], "nearest_dopant_A": 5.5}]}, "non-polar orthorhombic (Pbcn)": {"search": "PET-MAD relaxed 91 starts, of which 91 kept this phase, and r²SCAN+rVV10 refined 12.", "not_found": "In r²SCAN+rVV10 it relaxed to a structure nearer to the tetragonal phase. It ended 0.09 Å rms from the pure tetragonal phase, with 0 atoms over 0.7 Å from its sites, and 3% of the way to the antipolar phase. That end lies at +17.3 meV per formula unit from the polar phase."}}, "r²SCAN+rVV10_structure_of_the_polar_phase": {"cell_A": [[10.548, 0.0, 0.0], [0.0, 10.112, 0.0], [0.0, 0.0, 10.159]], "fractional_positions": {"Ga": "0.0071 0.0061 0.0122", "Zr": "0.0146 0.0098 0.4986; 0.9856 0.2395 0.2456; 0.9828 0.2381 0.7556; 0.0156 0.5086 0.0002; 0.0130 0.5079 0.5020; 0.9877 0.7442 0.2490; 0.9852 0.7470 0.7526; 0.2344 0.0081 0.2479; 0.2332 0.0124 0.7445; 0.2614 0.2392 0.0023; 0.2660 0.2419 0.4982; 0.2346 0.5057 0.2536; 0.2323 0.5072 0.7478; 0.2719 0.7285 0.0039; 0.2644 0.7419 0.5002; 0.5128 0.0067 0.9995; 0.5159 0.0094 0.4984; 0.4856 0.2415 0.2486; 0.4834 0.2436 0.7502; 0.5188 0.5066 0.9977; 0.5157 0.5090 0.4998; 0.4865 0.7419 0.2505; 0.4849 0.7420 0.7488; 0.7358 0.0089 0.2476; 0.7331 0.0103 0.7490; 0.7624 0.2417 0.9989; 0.7671 0.2429 0.4985; 0.7368 0.5087 0.2496; 0.7366 0.5108 0.7486; 0.7684 0.7467 0.0005; 0.7663 0.7430 0.4993", "O": "0.1361 0.1463 0.1302; 0.1160 0.1441 0.3771; 0.1343 0.1478 0.6282; 0.1015 0.1199 0.8837; 0.0677 0.4090 0.1792; 0.1833 0.4105 0.4323; 0.0650 0.4096 0.6817; 0.1807 0.4040 0.9257; 0.1379 0.6407 0.1276; 0.1147 0.6434 0.3768; 0.1340 0.6444 0.6267; 0.1185 0.6453 0.8779; 0.0699 0.9084 0.1674; 0.1821 0.9083 0.4250; 0.0693 0.9093 0.6754; 0.3844 0.1054 0.1251; 0.3663 0.1064 0.3745; 0.3829 0.1062 0.6249; 0.3572 0.1054 0.8757; 0.3172 0.3400 0.1804; 0.4333 0.3413 0.4286; 0.3168 0.3412 0.6783; 0.4328 0.3386 0.9317; 0.3868 0.6042 0.1256; 0.3657 0.6072 0.3756; 0.3841 0.6073 0.6253; 0.3677 0.6009 0.8756; 0.3189 0.8403 0.1759; 0.4330 0.8412 0.4290; 0.3154 0.8419 0.6800; 0.4309 0.8385 0.9289; 0.6341 0.1428 0.1247; 0.6166 0.1446 0.3743; 0.6338 0.1459 0.6247; 0.6065 0.1417 0.8757; 0.5690 0.4088 0.1781; 0.6832 0.4104 0.4294; 0.5666 0.4112 0.6805; 0.6838 0.4103 0.9263; 0.6372 0.6438 0.1244; 0.6161 0.6440 0.3748; 0.6350 0.6446 0.6242; 0.6166 0.6455 0.8744; 0.5677 0.9089 0.1790; 0.6834 0.9105 0.4287; 0.5650 0.9096 0.6781; 0.6819 0.9104 0.9296; 0.8869 0.1027 0.1162; 0.8665 0.1069 0.3712; 0.8851 0.1069 0.6225; 0.8498 0.1203 0.8665; 0.8175 0.3386 0.1798; 0.9339 0.3411 0.4268; 0.8183 0.3438 0.6761; 0.9323 0.3435 0.9306; 0.8877 0.6075 0.1264; 0.8656 0.6073 0.3762; 0.8851 0.6099 0.6268; 0.8673 0.6123 0.8767; 0.8177 0.8398 0.1815; 0.9336 0.8429 0.4269; 0.8176 0.8428 0.6787; 0.9374 0.8539 0.9298", "F": "0.1901 0.8981 0.9232"}}, "run_times": ["one phase's search with PET-MAD, and its r²SCAN+rVV10 relaxations in our DFT code, 10 runs (96 atoms): 255 to 2,866 s each on 8 vCPUs (AMD EPYC, Intel Xeon).", "tighter r²SCAN+rVV10 relaxations of the phases in our DFT code, 4 runs (96 atoms): 52 to 151 s each on 8 vCPUs (AMD EPYC, Intel Xeon).", "r²SCAN+rVV10 single points in our DFT code, with a search for lower electronic states and Bader charges (96 atoms): 2,074 s on 8 vCPUs (Intel Xeon).", "the phases, bands and saddle relaxed again in r²SCAN, in our DFT code, with steps from PET-MAD (96 atoms): 1,982 s on 8 vCPUs (Intel Xeon).", "tighter r²SCAN relaxations of the phases in our DFT code (96 atoms): 284 s on 8 vCPUs (Intel Xeon).", "r²SCAN single points in our DFT code, with a search for lower electronic states (96 atoms): 969 s on 8 vCPUs (Intel Xeon).", "the phases, bands and saddle relaxed again in PBEsol, in our DFT code, with steps from PET-MAD (96 atoms): 917 s on 8 vCPUs (AMD EPYC).", "tighter PBEsol relaxations of the phases in our DFT code (96 atoms): 180 s on 8 vCPUs (AMD EPYC).", "PBEsol single points in our DFT code, with a search for lower electronic states (96 atoms): 216 s on 8 vCPUs (Intel Xeon).", "the phases, bands and saddle relaxed again in LDA, in our DFT code, with steps from PET-MAD (96 atoms): 2,049 s on 8 vCPUs (Intel Xeon).", "tighter LDA relaxations of the phases in our DFT code (96 atoms): 103 s on 8 vCPUs (AMD EPYC).", "LDA single points in our DFT code, with a search for lower electronic states (96 atoms): 228 s on 8 vCPUs (Intel Xeon).", "HSE06 single points in our DFT code, with a search for lower electronic states (96 atoms): 2,062 s on 16 vCPUs (AMD EPYC).", "r²SCAN+rVV10 single points in our DFT code, with a search for lower electronic states (96 atoms): 133 s on 8 vCPUs (AMD EPYC).", "HSE06 single points in our DFT code, with a search for lower electronic states (96 atoms): 64 s on one H100."]}